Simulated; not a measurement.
{"film": "amorphous In–Ga–Zn oxide (In:Ga:Zn = 3:1:1)", "defect": "one added Cl", "method": "Plane-wave PAW DFT in our DFT code, at the one k-point (¼, ¼, ¼) and at the film's own fixed lattice. r²SCAN found the structures, with the middle of a smooth cutoff at 330 eV in the searches and then at 540 eV. HSE06, DD-PBE0 and HISS are single points at those structures, at 510 eV. DD-PBE0 has 1/ε∞ = 0.26 of exact exchange, by the film's calculated ε∞, and HISS is a double range-separated hybrid. An even number of electrons was relaxed without spin, and then tested for a lower magnetic state in r²SCAN, but not in the hybrids. \"HSE06, relaxed\" is no single point, but has each structure converged again in HSE06. At each charge DFT relaxed starting structures about the site. Where a first round of those gave a form of the wanted sort, with an even number of electrons, a learned potential proposed more. The lowest form of that sort was taken, which needn't be the lowest in the cell. Where hops were searched, it then settled, step by step, into any lower minimum that it reaches with its charge kept, either over less than 0.2 eV or, if that minimum is no hop away, by a way no higher than its lowest hop. The film wasn't annealed about it. Only the ion Cl⁻ was searched, between the film's atoms or in the place of an O that it pushes out. The first starts lay within about 3.5 Å of the chosen O, and were followed wherever they relaxed to. A formation energy has the Fermi level at the same method's conduction edge, counts Cl from ½Cl₂ at rest, and has Kumagai and Oba's correction for a charge's images. A site that has no such form, as one that traps nothing, has no value. Two sites that lead to one form count once. Each quantity is over the sites that have it in all the methods shown, if there are at least four, and a method that lacks over a fifth of its sites isn't shown. Any groups are by the metals about the defect's anion, or for a level or a filling about the O that was taken out.", "film's_making": "The film is modelled by 8 cubic, periodic and stoichiometric cells of 168 atoms, with no surface and no hydrogen of their own. A learned potential cooled each from a melt, at 10 K/ps from 1,900 to 700 K, at no pressure. r²SCAN relaxed the cells to zero pressure, though a cube keeps a shear stress of about 1 GPa, and aged them: it put a vacancy (neutral, and +2) or a proton at each O, or a hydride beside each metal atom, relaxed, undid that and relaxed again, and kept any form that was over 0.04 eV lower with no O–O or metal–metal bond. A wider search can still find lower ones. A sputtered or ALD film isn't made so, and its structure may differ.", "known_errors": {"levels": "At 30 sites of ten such defects in three compositions, r²SCAN's search was repeated with up to twice the starts and other random shakes. Of their 55 forms, 51 kept their energy within 0.05 eV. The other four differed by 0.3 to 0.5 eV (20 to 35% of r²SCAN's mean gap), two each way, so a search can miss a lower form. In cells four times as large, relaxed again in r²SCAN at the lower cutoff and with no new search, 55 formation energies moved by 0.13 eV, and 39 levels by 0.12 (root mean squares; both about 9% of that gap). Those of charged added O, of two holes and of two trapped electrons moved by up to 0.5. At the same structures, 16 r²SCAN levels differed in VASP by 0.04 eV, and 47 formation energies by 0.08 (root mean squares; 3 and 6% of that gap)."}, "lab_check": {"levels": "No energy or level of this defect in an amorphous film was compared with a measurement, so those and their trends with composition are unchecked. In crystals, the enthalpies of making ZnCl₂, GaCl₃ and InCl₃ from their metals' oxides and Cl₂, with O₂ given off, were compared with measured ones, at 298 K and with r²SCAN's harmonic modes. HSE06's were 0.06 eV off for each Cl (a root mean square; 25% of these small enthalpies), within our bar of 0.2 eV, r²SCAN's 28%, DD-PBE0's 24% and HISS's 9%. HSE06's changes between metals were off by 12% of the measured changes, within our bar of 50%. None has dispersion, which would lower these open crystals, so errors may cancel there. HSE06's gap of amorphous InGaZnO₄ is 21% under measured ones, and DD-PBE0's and HISS's are 8 to 9% over."}, "density_g/cm³": 6.27, "sites": "8 in 8 cells, each an O that was chosen at random, apart from its cell's others", "of_which_had_their_hops_searched,_and_so_could_settle_lower": 8, "mean_gap_eV": {"r²SCAN": 1.16, "HSE06": 2.22, "DD-PBE0": 3.0, "HISS": 3.12, "HSE06, relaxed": 2.3}, "the formation energy at charge −1, in eV": {"sites": 8, "mean": {"r²SCAN": -0.64, "HSE06": -0.5, "DD-PBE0": -0.88, "HISS": -1.1, "HSE06, relaxed": -0.54}, "standard_deviation": {"r²SCAN": 0.27, "HSE06": 0.27, "DD-PBE0": 0.27, "HISS": 0.37, "HSE06, relaxed": 0.26}, "least": {"r²SCAN": -1.08, "HSE06": -0.9, "DD-PBE0": -1.27, "HISS": -1.68, "HSE06, relaxed": -0.93}, "most": {"r²SCAN": -0.4, "HSE06": -0.18, "DD-PBE0": -0.54, "HISS": -0.56, "HSE06, relaxed": -0.24}}}